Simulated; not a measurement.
{"formula": "AuSb2H4F16", "space_group": "P-1", "property": "relaxed structure and formation energy", "method": {"name": "r²SCAN+rVV10", "program": "dft", "known_error": "On molecular and organic crystals with hydrogen in our tests, none with a Hubbard U, it put 14 formation energies 0.1 eV per atom below their measured enthalpies, and made volumes 5% too small, on average. Its competing phases and elements may have used any of our builds. Put on one zero, their energies agreed within 0.13 meV per atom in nine of ten, but about one magnetic run in fifty ended in another state."}, "notes": ["The values with spin–orbit coupling rest on a further run, with no atom moved and the spins started along c. All the others leave it out.", "The hull is built from a list of measured and predicted phases of these elements, in the same method. Most of those were relaxed by a learned potential and then loosely by DFT, which in a few left the potential's cell as it was.", "In our tests the cohesive energies of 22 transition metals missed by 0.4 eV per atom on average, and a compound carries its elements' errors in proportion.", "The cohesive energy is relative to free atoms, and not to free molecules.", "A label such as H1 counts that element's sites, in the structure's order.", "The formation energy is relative to fcc Au, rhombohedral Sb, H₂ molecules and F₂ molecules.", "Our list of phases has no other structure of this formula, so none was compared.", "Without a U, the gap in r²SCAN+rVV10 of a compound with moments on an open d shell can be several times too narrow.", "With spin–orbit coupling a gap in r²SCAN+rVV10 is usually too narrow, so it needn't be nearer the real one than the gap without.", "r²SCAN+rVV10 can choose the wrong magnetic order, or give one to a crystal that really has none."], "caution": "Some of these results are doubtful; see the notes after them.", "structure": {"cell": {"a": 5.509, "b": 5.492, "c": 9.115, "alpha": 90.09, "beta": 84.5, "gamma": 87.93}, "sites": [["Au", "1a", 0, 0, 0], ["Sb", "2i", 0.4249, 0.2932, 0.7383], ["H", "2i", 0.0871, 0.2545, 0.462], ["H", "2i", 0.123, 0.2276, 0.2457], ["F", "2i", 0.0043, 0.7224, 0.6227], ["F", "2i", 0.1767, 0.233, 0.6109], ["F", "2i", 0.208, 0.1891, 0.1451], ["F", "2i", 0.1818, 0.4561, 0.8652], ["F", "2i", 0.3093, -0.0075, 0.8385], ["F", "2i", 0.3492, 0.6878, 0.1202], ["F", "2i", 0.3535, 0.9015, 0.3828], ["F", "2i", 0.4783, 0.4186, 0.3554]], "relaxed_in": "r²SCAN+rVV10", "before_relaxation": {"source": "a measured one from the Crystallography Open Database", "space_group": "P-1", "cell": {"a": 5.482, "b": 5.848, "c": 9.309, "alpha": 89.52, "beta": 85.63, "gamma": 87.51}, "sites": [["Au", "1a", 0, 0, 0], ["Sb", "2i", 0.4276, 0.2904, 0.7404], ["H", "2i", 0.079, 0.243, 0.448], ["H", "2i", 0.096, 0.191, 0.219], ["F", "2i", 0.0127, 0.7535, 0.6217], ["F", "2i", 0.1802, 0.2636, 0.6124], ["F", "2i", 0.1901, 0.198, 0.1437], ["F", "2i", 0.2034, 0.4552, 0.8629], ["F", "2i", 0.293, 0.0192, 0.8376], ["F", "2i", 0.3426, 0.7152, 0.1207], ["F", "2i", 0.37, 0.9065, 0.374], ["F", "2i", 0.4521, 0.4481, 0.3483]]}}, "values": {"formation_energy_eV_per_atom": -2.008, "energy_above_hull_meV_per_atom": 0, "cohesive_energy_eV_per_atom": 3.44, "band_gap_eV": 1.58, "gap_is_direct": false, "least_direct_gap_eV": 2.18, "density_g_per_cm3": 4.53, "volume_Å3_per_atom": 11.93, "magnetic_order": "ferromagnetic", "kind_of_order_is_decided_in_this_method": false, "net_moment_μB_per_formula_unit": 1.0, "formation_energy_with_spin_orbit_eV_per_atom": -2.004, "band_gap_with_spin_orbit_eV": 1.44, "dimensions_of_bonding": 0, "is_polar": false, "nearest_neighbours_Å": {"H–F": 0.97, "Sb–F": 1.87, "Au–F": 2.12}, "neighbours": {"Au": "4 F (2 at 2.12 and 2 at 2.14 Å) [AuF₄ square]", "Sb": "6 F at 1.87 to 1.98 Å [SbF₆ octahedron, angles 84 to 95°]", "H1 and H2": "1 F at 0.97 to 1.01 Å, facing 1 F at 1.35 to 1.49 Å (F–H···F 168 to 176°)", "F1": "1 H at 0.97 Å", "F2": "1 H at 1.49 Å (bonded to another atom) and 1 Sb at 1.91 Å", "F3": "1 H at 1.01 Å and 1 Au at 2.12 Å", "F4, F6, F7 and F8": "1 Sb at 1.87 to 1.88 Å", "F5": "1 Sb at 1.98 Å and 1 Au at 2.14 Å (Sb–F–Au 122°)"}, "shortest_distances_of_other_pairs_Å": {"Au–Sb": 3.6}, "lowest_mixture_of_other_formulas": [{"formula": "SbH7F12", "space_group": "C2/m", "share_of_atoms": 0.497, "formation_energy_eV_per_atom": -1.918, "structure_is_from": "the Materials Project"}, {"formula": "AuSb2F12", "space_group": "P-1", "share_of_atoms": 0.326, "formation_energy_eV_per_atom": -2.173, "structure_is_by_analogy": true}, {"formula": "Au3Sb3F22", "space_group": "Pc", "share_of_atoms": 0.174, "formation_energy_eV_per_atom": -1.976, "structure_is_from": "the Materials Project"}, {"formula": "Au", "share_of_atoms": 0.003}], "energy_above_that_mixture_meV_per_atom": -3}, "measured": ["Measured at an unlisted temperature: a = 5.482 Å, b = 5.848 Å, c = 9.309 Å, α = 89.52°, β = 85.63° and γ = 87.51° (Hwang and Seppelt, Zeitschrift für anorganische und allgemeine Chemie 628, 765, 2002; COD 1535727). The relaxed volume is 7.7% smaller. In the measured cell, the relaxed fractional coordinates put every atom but H within 0.24 Å of its measured place, and every H within 0.38 Å. A measured place of H is often rough, above all where it was found with X-rays, which hardly see H and put it too near the atom that it is bonded to.", "Measured: volume 12.93 Å³/atom (diffraction)."], "notes_on_the_results": {"notes": ["DFT reaches this structure both by itself and after a learned potential has taken the relaxation's first steps. No distortion of lower symmetry was looked for, except any that an order of spins or orbitals brings, so the crystal may be unstable against one.", "Another state ties with parallel spins, which are shown by convention.", "The lowest orders that were compared lie within 1 meV per magnetic atom of each other, so in this method the crystal would order only below about 10 K, if at all, unless other pairs of spins couple more strongly.", "Its volume ends 8% smaller and its cell's b ends 6% shorter than in the measured structure from which it began. The calculation leaves out thermal and zero-point expansion.", "Through its 4 F, Au shares corners with 2 Sb. Through its 6 F, Sb shares a corner with 1 Au.", "The strongest bonds, judged by their lengths, form separate AuSb₂H₂F₁₄ and HF groups, and the shortest contact between those is H–F at 1.35 Å. Between atoms other than H it is F–F at 2.36 Å.", "The magnetic order is undecided, since the lowest states are too close to rank with confidence.", "The gap depends on the order: in r²SCAN+rVV10 and on the same k-points, another state, with opposed spins and no net moment, has a gap that is 0.08 eV wider.", "The band gap runs from the top of the valence bands at Γ in the majority spin to the bottom of the conduction bands at the zone-boundary point k = (0.5, 0, 0.5) in the other. The least direct gap within one spin lies at the zone-boundary point k = (0.5, 0, 0.5). Here k is in the reciprocal axes of the conventional cell."]}, "run_times": {"relaxation_and_ground_state": ["The learned potential PET-MAD, first guess at the structure, which DFT may not use (23 atoms): 19 s on 4 vCPUs (AMD EPYC).", "r²SCAN+rVV10 single point, 15 runs: from 6 s (23 atoms, 36 k-points, light settings) to 13 s (46 atoms, 20 k-points, spin-polarised, light settings) on 16 vCPUs (AMD EPYC), summing to 2.4 min.", "r²SCAN+rVV10 relaxation, 5 runs (spin-polarised): from 22 s (23 atoms, 24 k-points, 10 steps) to 37 s (46 atoms, 72 k-points, 2 steps) on 16 vCPUs (AMD EPYC), summing to 2.5 min.", "r²SCAN+rVV10 single point with band energies, 3 runs (23 atoms, spin-polarised): from 11 s (24 k-points, bands at 19 k-points) to 44 s (144 k-points, bands at 143 k-points) on 16 vCPUs (AMD EPYC), summing to 84 s.", "r²SCAN+rVV10+SOC single point with band energies, 2 runs (23 atoms, 24 k-points): 23 s (with a search for the band edges over many further k-points) and 26 s (bands at 19 k-points) on 16 vCPUs (AMD EPYC).", "Together these used 1.9 vCPU-hours."]}}